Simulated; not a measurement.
{"formula": "MgPt2Zn", "space_group": "Cmmm", "property": "orbital make-up of the electronic states", "method": {"name": "r²SCAN, with Löwdin's projections of the states", "program": "our DFT code", "known_error": "In our tests on 61 crystals, our DFT code and VASP agreed within 0.05 eV on a centre and 1 point on a share nine times in ten, but another choice of orbitals often changes a share by 10 to 60% of itself, and typically moves a centre by 0.1 eV, or by 0.3 for an early metal's d and 0.7 for a metal's p."}, "notes": ["Our DFT code projects the states on free atoms' orbitals, made orthogonal by Löwdin's method, and our own script averages over energy, so counts and shares are approximate.", "A shell's centre is the mean energy of the middle 80% of its filled states, over all its element's atoms, and its marks are the means around their 10% and 90% points. Its count includes its share of the bonds, so a formally empty shell has one too.", "In our tests against measurement (in arXiv:1505.05245 and arXiv:2007.11150), r²SCAN put the d states of Zn and Cd 1.6 to 3.2 eV too high.", "Energies are from the Fermi level, and states are counted down to −12 eV, or −17 for Zn 3d. A shell may have gaps between its marks, so its centre is a mean and needn't be a level. Weight in a distant band can pull a mark far out, and the centre too.", "Densities of states are of both spins, and are converged to about 5%, except beside narrow peaks and in dips. Those at the Fermi level are averaged over about 0.1 eV, so beside a steep edge they take in its tail.", "These states are calculated without spin–orbit coupling, which would split Pt 5d."], "caution": "Some of these results are doubtful; see the notes after them.", "values": {"filled_shells": {"Pt 5d": {"electrons_per_atom": 9.4, "centre_eV": -3.35, "lower_mark_eV": -5.4, "upper_mark_eV": -1.7}, "Zn 3d": {"electrons_per_atom": 10.0, "centre_eV": -7.3, "lower_mark_eV": -7.6, "upper_mark_eV": -6.3}}, "states_at_the_fermi_level_per_eV_per_atom": 0.21, "mean_states_per_eV_per_atom_in_ranges_from_the_fermi_level": {"−1.5 to 0 eV": 0.33, "−0.3 to 0 eV": 0.22, "0 to 0.3 eV": 0.18, "0 to 1.5 eV": 0.25}, "shares_at_the_fermi_level_percent": {"Pt 5d": 34, "Zn 3d": 1, "the rest": 65}, "states_at_the_fermi_level_per_eV_per_atom_of_its_element": {"Pt 5d": 0.14, "Zn 3d": 0.008}}, "structure": {"cell": {"a": 5.805, "b": 6.946, "c": 2.919}, "sites": [["Mg", "2a", 0, 0, 0], ["Pt", "4f", 0.25, 0.25, 0.5], ["Zn", "2b", 0.5, 0, 0]], "relaxed_in": "r²SCAN", "starting_structure": "a calculated one from the Alexandria database"}, "ground_state": {"method": "r²SCAN", "program": "our DFT code", "energy_above_hull_meV_per_atom": 10, "magnetic_order": "none"}, "notes_on_the_results": {"notes": ["Within 1.5 eV of the Fermi level the density of states, per eV and atom and averaged over about 0.1 eV, is highest (0.73) at the lower end of that range. Within 1.5 eV of the Fermi level it is lowest (0.18) at +0.20 eV.", "The rest of the states lies in shells that aren't named, such as most elements' outer s, or in no orbital, as between the atoms. At the Fermi level it is so large that the named shells are a poor description. Most metals' empty p shells aren't projected on, so their neighbours' counts and shares take in part of that weight.", "The remaining notes are on the crystal's structure and ground state.", "The crystal lies 10 meV per atom above another structure of this formula, one from OQMD in space group I4/mmm."]}, "run_times": {"this_property": ["Our DFT code, r²SCAN single point with density of states (4 atoms, 768 k-points, 4,950-point k-mesh for the density of states): 55 s on 4 vCPUs (Intel Xeon)."]}}